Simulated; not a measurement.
{"film": "amorphous Ga–Zn oxide (Ga:Zn = 2:1)", "defect": "an added O₂ molecule", "series": "O₂ molecules in amorphous Ga–Zn oxide (Ga:Zn = 2:1), from site to site", "method": "Plane-wave PAW DFT in our DFT code, at the one k-point (¼, ¼, ¼) and at the film's own fixed lattice. r²SCAN found the structures, with the middle of a smooth cutoff at 330 eV in the searches and then at 540 eV. HSE06, DD-PBE0 and HISS are single points at those structures, at 510 eV. DD-PBE0 has 1/ε∞ = 0.313 of exact exchange, by the film's calculated ε∞, and HISS is a double range-separated hybrid. An even number of electrons was relaxed without spin, and then tested for a lower magnetic state in r²SCAN, but not in the hybrids. \"HSE06, relaxed\" is no single point, but has each structure converged again in HSE06. At each charge DFT relaxed starting structures about the site. Where a first round of those gave a form of the wanted sort, with an even number of electrons, a learned potential proposed more. The lowest form of that sort was taken, which needn't be the lowest in the cell. Where hops were searched, it then settled, step by step, into any lower minimum that it reaches with its charge kept, either over less than 0.2 eV or, if that minimum is no hop away, by a way no higher than its lowest hop. The film wasn't annealed about it. The two added O stay bonded: as a molecule at 0, a superoxide at −1 and a peroxide at −2. Unlike other even forms, the molecule was relaxed with spin, as a triplet, and has to keep at least 1.4 of its spin of 2 on its own atoms. Two separate added O may lie lower, and so may the charge −4, as two oxide ions. The first starts lay within about 3.5 Å of the chosen O, and were followed wherever they relaxed to. No dispersion correction was added, which would lower a molecule's energy in the film. Its turning and rattling are treated as harmonic vibrations, which is crude in a wide void. A formation energy has the Fermi level at the same method's conduction edge, counts O from ½O₂ at rest, and has Kumagai and Oba's correction for a charge's images. A level (q/q′) is the Fermi level at which those charges' lowest forms tie. Unless they say otherwise, levels are counted from the same method's conduction edge in the perfect cell, with its atoms at rest, so a positive one is in the band. The valence edge is that cell's highest filled level, and a level under it means that the holes would rather be in the band. Two charges' forms may lie at different places, and what is calculated from both then includes the energy of that move. The edges are from a 2×2×2 mesh through Γ. Electrons that spread over more than a quarter of the atoms are the band's, and give no value. Atoms' charges and spins, lengths and harmonic wavenumbers are r²SCAN's, the last with all but the defect's own atoms held. A free energy adds the ideal gases, those atoms' modes and an O₂'s spin states, less the chosen O's three modes for each O of the film that those atoms include or replace, and no other change in the film's vibrations or edges. To see whether the glass itself had relaxed, each of r²SCAN's forms was undone and relaxed, which can miss a gain. A form one hop away wasn't, and may include one. It's the end of a hop that was recorded, and others may end lower. In, Ga and Zn count as bonded to O, F or N within 2.65, 2.35 and 2.5 Å, and to Cl within 0.35 more. Two anions are bonded within 2.1 Å, or 2.3 with Cl. A metal's count of O leaves out an added O₂. Its bond to O is broken or made if it passes that length by 0.15 Å on both sides. Coordinates are in Å from the middle of the defect's anions, or from the O that has most of a lone hole, as are a form's distances to the chosen site and to other forms. The film's change leaves out any atom that is added or taken out, with its bonds.", "film's_making": "The film is modelled by 8 cubic, periodic and stoichiometric cells of 168 atoms, with no surface and no hydrogen of their own. A learned potential cooled each from a melt, at 10 K/ps from 1,900 to 700 K, at no pressure. r²SCAN relaxed the cells to zero pressure, though a cube keeps a shear stress of about 1 GPa, and aged them: it put a vacancy (neutral, and +2) or a proton at each O, or a hydride beside each metal atom, relaxed, undid that and relaxed again, and kept any form that was over 0.04 eV lower with no O–O or metal–metal bond. A wider search can still find lower ones. A sputtered or ALD film isn't made so, and its structure may differ.", "known_errors": "At 30 sites of ten such defects in three compositions, r²SCAN's search was repeated with up to twice the starts and other random shakes. Of their 55 forms, 51 kept their energy within 0.05 eV. The other four differed by 0.3 to 0.5 eV (20 to 35% of r²SCAN's mean gap), two each way, so a search can miss a lower form. In cells four times as large, relaxed again in r²SCAN at the lower cutoff and with no new search, 55 formation energies moved by 0.13 eV, and 39 levels by 0.12 (root mean squares; both about 9% of that gap). Those of charged added O, of two holes and of two trapped electrons moved by up to 0.5. At the same structures, 16 r²SCAN levels differed in VASP by 0.04 eV, and 47 formation energies by 0.08 (root mean squares; 3 and 6% of that gap). From each method's conduction edge, 27 two-electron levels of added O, and of N, F or Cl in an O's place, lay on average 0.60 eV higher in r²SCAN than in the RPA with G₀W₀'s edge, and 0.42 higher in HSE06 (20 and 14% of G₀W₀'s gap). DD-PBE0's and HISS's differed from the RPA's by 2 and 4% of it (root mean squares).", "lab_check": "No energy or level of this defect in an amorphous film was compared with a measurement, so those and their trends with composition are unchecked. We found no sound measured energy of a peroxide of In, Ga or Zn. In crystals, the enthalpies of making Li₂O₂, SrO₂ and BaO₂ from their metals' oxides and O₂ were compared with measured ones, at 298 K and with r²SCAN's harmonic modes. HSE06's were too high by 0.29 eV for each added O (a root mean square; 49% of their size), which misses our bar of 0.2 eV, DD-PBE0's by 49%, HISS's by 41% and r²SCAN's by 27%. HSE06's changes between metals were off by 17% of the measured changes, within our bar of 50%. HSE06's gap of amorphous InGaZnO₄ is 21% under measured ones, and DD-PBE0's and HISS's are 8 to 9% over.", "cell": {"atoms": "Ga48 Zn24 O96", "side_Å": 12.79, "film's_density_g/cm³": 5.08}, "site": "cell 5, site 141, an O that was chosen beside its cell's widest void", "cell's_gap_eV": {"r²SCAN": 2.04, "HSE06": 3.27, "DD-PBE0": 4.62, "HISS": 4.23, "HSE06, relaxed": 3.29}, "calculated_static_permittivity_in_the_correction": 10.4, "charges": [{"charge": "0", "starting_structures": "28", "it_is": "a triplet O₂ molecule", "bonds": ["O–O at 1.206 Å"], "its_anions": [{"atom": "O", "its_metals_(and_how_many_O_each_has)": "none", "Bader_charge_e": -0.05, "spin": 0.94}, {"atom": "O", "its_metals_(and_how_many_O_each_has)": "none", "Bader_charge_e": -0.01, "spin": 0.97}], "from_the_chosen_site_Å": 2.92, "film's_change": {"furthest_move": "O by 0.11 Å"}, "atoms_within_3.5_Å_xyz": "O -0.60 -0.03 -0.06; O 0.60 0.03 0.06; O -0.14 2.55 1.30; O 0.56 -2.93 0.00; O -0.01 2.44 -1.76; O -2.04 -1.61 1.73; O -1.94 -0.07 -2.55; Ga 0.17 -2.70 -1.77; Ga 0.69 3.16 -0.20; Zn -1.25 -2.95 0.58; O 0.76 -1.33 -2.87; Zn -1.88 1.80 -1.98; O 3.34 0.08 0.50", "its_own_atoms'_wavenumbers_cm⁻¹": [1595, 152, 131, 121, 81, 62], "formation_energy_eV": {"r²SCAN": 0.06, "HSE06": 0.4, "DD-PBE0": 0.38, "HISS": 0.35, "HSE06, relaxed": 0.4}, "to_add_for_a_free_energy_eV": {"against": "0.2 bar of O₂", "100 °C": 0.57, "250 °C": 0.78}}, {"charge": "−1", "starting_structures": "14, of which 1 shared their charge with a band, or had another spin on the molecule", "it_is": "a superoxide ion", "bonds": ["O–O at 1.322 Å"], "its_anions": [{"atom": "O", "its_metals_(and_how_many_O_each_has)": "Zn at 2.26 Å (4 O)", "Bader_charge_e": -0.33, "spin": 0.53}, {"atom": "O", "its_metals_(and_how_many_O_each_has)": "Ga at 2.13 Å (4 O), Zn at 2.28 Å (4 O)", "Bader_charge_e": -0.45, "spin": 0.42}], "from_the_chosen_site_Å": 3.22, "film's_change": {"furthest_move": "Zn by 0.43 Å"}, "atoms_within_3.5_Å_xyz": "O 0.54 -0.37 -0.03; O -0.54 0.37 0.03; Ga -2.16 -0.28 1.24; Zn -0.03 -2.47 0.59; Zn -0.84 1.74 -1.78; O -1.05 -1.60 1.88; O -1.04 0.00 -2.66; Zn -2.00 -1.40 -1.70; O 0.84 2.64 1.36; O -0.64 -2.77 -1.38; O -2.20 1.63 1.59; O 1.01 2.47 -1.71; O -3.11 -1.03 -0.15; Ga 1.22 -2.65 -1.77; O -2.73 1.70 -1.20; O 1.63 -3.03 -0.03", "its_own_atoms'_wavenumbers_cm⁻¹": [1193, 426, 248, 235, 214, 149], "highest_filled_Kohn–Sham_level,_where_it's_over_the_valence_edge_and_lies_at_the_defect,_from_the_conduction_edge_eV": {"r²SCAN": -0.83, "HSE06": -2.12, "DD-PBE0": -3.51, "HISS": -3.21, "HSE06, relaxed": -1.99}, "formation_energy_eV": {"r²SCAN": -0.23, "HSE06": -0.12, "DD-PBE0": -0.72, "HISS": -0.69, "HSE06, relaxed": -0.15}, "of_which_the_images'_correction_in_r²SCAN_eV": 0.14, "to_add_for_a_free_energy_eV": {"against": "0.2 bar of O₂", "100 °C": 0.7}}, {"charge": "−2", "starting_structures": "40", "it_is": "a peroxide ion", "bonds": ["O–O at 1.495 Å"], "its_anions": [{"atom": "O", "its_metals_(and_how_many_O_each_has)": "Ga at 1.99 Å (4 O), Ga at 2.14 Å (4 O), Zn at 2.17 Å (4 O)", "Bader_charge_e": -0.76}, {"atom": "O", "its_metals_(and_how_many_O_each_has)": "Ga at 2.07 Å (4 O), Zn at 2.19 Å (4 O)", "Bader_charge_e": -0.71}], "from_the_chosen_site_Å": 3.8, "film's_change": {"furthest_move": "O by 1.23 Å", "move_over_0.5_Å": "4 O and 2 Zn", "bonds_broken": "2 Ga–O and 2 Zn–O", "bonds_made": "2 Zn–O"}, "atoms_within_3.5_Å_xyz": "O 0.63 -0.39 0.10; O -0.63 0.39 -0.10; Zn 1.11 1.72 -0.12; Ga -1.91 -0.77 -1.24; Ga 0.89 -2.23 -0.60; Ga 1.05 -0.76 2.16; O -0.48 -1.83 -1.83; O -0.75 -1.09 2.38; Ga -2.05 0.16 1.83; O 1.58 1.03 2.09; O -2.68 -1.20 0.49; O 2.23 -1.81 1.11; O 0.90 2.01 -2.17; Zn -1.43 -2.66 1.42; O -2.78 0.84 -1.69; O 0.56 3.26 1.05", "its_own_atoms'_wavenumbers_cm⁻¹": [849, 521, 380, 331, 290, 238], "highest_filled_Kohn–Sham_level,_where_it's_over_the_valence_edge_and_lies_at_the_defect,_from_the_conduction_edge_eV": {"r²SCAN": -1.39, "HSE06": -2.63, "DD-PBE0": -4.0, "HISS": -3.63, "HSE06, relaxed": -2.54}, "formation_energy_eV": {"r²SCAN": -0.76, "HSE06": -0.82, "DD-PBE0": -1.98, "HISS": -1.79, "HSE06, relaxed": -0.87}, "of_which_the_images'_correction_in_r²SCAN_eV": 0.49, "to_add_for_a_free_energy_eV": {"against": "0.2 bar of O₂"}}], "between_the_charges'_forms_in_r²SCAN_Å": {"0 and −1": 1.0, "0 and −2": 5.6, "−1 and −2": 5.2}, "levels_from_the_conduction_edge_eV": {"(0/−2)": {"r²SCAN": -0.41, "HSE06": -0.61, "DD-PBE0": -1.18, "HISS": -1.07, "HSE06, relaxed": -0.63}, "(0/−1)": {"r²SCAN": -0.29, "HSE06": -0.53, "DD-PBE0": -1.1, "HISS": -1.04, "HSE06, relaxed": -0.54}, "(−1/−2)": {"r²SCAN": -0.53, "HSE06": -0.69, "DD-PBE0": -1.26, "HISS": -1.1, "HSE06, relaxed": -0.72}}, "correlation_energy_U,_the_second_electron's_level_less_the_first's_eV": {"r²SCAN": -0.24, "HSE06": -0.17, "DD-PBE0": -0.16, "HISS": -0.06, "HSE06, relaxed": -0.17}, "stablest_of_these_charges_at_the_conduction_edge,_before_any_hop": {"r²SCAN": "−2", "HSE06": "−2", "DD-PBE0": "−2", "HISS": "−2", "HSE06, relaxed": "−2"}, "those_methods_agree_on_it": true, "note_on_the_runs": "A run of rough relaxations has up to four, with the time of all and the steps of the longest.", "run_times": ["rough r²SCAN relaxations of a search, in our DFT code, 7 runs (170 atoms): 495 to 1,477 s each on 8 vCPUs (AMD EPYC, Intel Xeon).", "rough r²SCAN relaxations of a search, in our DFT code, 29 runs (168 to 170 atoms): 62 to 2,659 s each on 4 vCPUs (AMD EPYC, Intel Xeon).", "relaxations with a learned potential, and not DFT, 2 runs (170 atoms): 5 s each on one shared H100.", "r²SCAN relaxation and single point, in our DFT code (170 atoms): 387 s on 16 vCPUs (AMD EPYC).", "single points in HSE06, DD-PBE0, HISS, with the search for lower states, in our DFT code, 4 runs (168 to 170 atoms): 39 to 132 s each on one H100.", "HSE06 relaxation and single point, in our DFT code, 4 runs (168 to 170 atoms): 25 to 68 s each on one H100.", "r²SCAN force constants by finite differences, in our DFT code, 4 runs (168 to 170 atoms): 183 to 1,006 s each on 8 vCPUs (AMD EPYC).", "r²SCAN relaxation and single point, in our DFT code, 3 runs (168 to 170 atoms): 203 to 452 s each on 8 vCPUs (AMD EPYC, Intel Xeon).", "the molecule O₂ in each method, in our DFT code (2 atoms): 43 s on one H200.", "single points in r²SCAN, HSE06, DD-PBE0, HISS, with the search for lower states, in our DFT code (168 atoms): 124 s on one H100.", "single points in HSE06, with the search for lower states, in our DFT code (168 atoms): 37 s on one H100."]}